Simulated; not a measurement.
{"material": "amorphous Ta₄₇Ti₂₁W₁₆Zr₁₆ oxide", "family": "optical oxide films and glasses", "design": {"base": "Ta", "second": "Zr", "second_percent": 16, "third": "W", "third_percent": 16, "fourth": "Ti", "fourth_percent": 21}, "nominal_atomic_percent": {"O": 70.54, "Ta": 13.84, "Ti": 6.19, "W": 4.71, "Zr": 4.71}, "method": "One cell of this glass, which learned potentials quenched from the melt and DFT then relaxed. One cell's values scatter about the glass's. Springs kept the hot anions from pairing. So fast a quench leaves more disorder than a real glass has, and the composition may really crystallise or unmix. VASP then calculated the cells in r²SCAN+rVV10 at one k-point, without spin. A cell counts as relaxed if no force is over 0.15 eV/Å. A learned potential proposes how the ions follow a strain or a field, and directions in which it slides are pinned. That can leave one cell's modulus a fifth too high. The moduli are Voigt's averages, an upper bound. Neighbours are counted within 1.32 times the cation's usual distance to its three nearest anions, and their means are over the cations. The mean bond length averages each kind of bond's median. The formation energy is from the elements' crystals and molecules, whose runs had their own cutoff and k-meshes, with no correction. The electrons' responses are plain r²SCAN's. The spectrum is of independent electrons on a finer mesh, with the empty bands raised by HSE06's shift. Tauc's line is fitted where α is 30,000 to 200,000 per cm, and no gap is given where it ends well below the cells' lowest transitions. The index is at 633 nm, from ε∞ in a finite field, with that spectrum's dispersion.", "check_against_measurements": {"summary": "Against measurements on dense films and bulk glasses of oxides and oxynitrides, this method's mean error, and its root-mean-square error in a change, were: density 1% low and 5% (45 cases); Young's modulus 18% low and 21% (29 cases); index 1% high and 3% (34 cases); dielectric constant κ 3% low and 37% (76 cases); Tauc gap 13% low and 23% (31 cases, and 1 with no value). Over amorphous materials of all sorts, they were 1% high and 2% for 50 bond lengths, and 1% high and 13% for 53 coordination numbers. No formation energy or thermal conductivity was compared.", "properties": {"density": {"bar": "met", "least_change_taken_as_resolved": "12%"}, "Young's modulus": {"bar": "missed, with an error in a change of 21% (23% among films), against a bar of 11% and 64% for predicting no change", "least_change_taken_as_resolved": "26%"}, "refractive index": {"bar": "missed, with an error in a change of 4.1% among films, against a bar of 3.5% and 19% for predicting no change", "least_change_taken_as_resolved": "7%"}, "dielectric constant κ": {"bar": "missed, with an error in a change of 37% (45% among films), against a bar of 15% and 90% for predicting no change", "least_change_taken_as_resolved": "57%"}, "Tauc gap": {"bar": "missed, with an error in a change of 23%, against a bar of 9% and 39% for predicting no change", "least_change_taken_as_resolved": "26%"}, "mean bond length": {"bar": "missed, with an error in a change of 2.7% among films, against a bar of 2% and 22% for predicting no change", "least_change_taken_as_resolved": "4%"}, "mean coordination number": {"bar": "missed, with an error in a change of 13% (15% among films), against a bar of 10% and 69% for predicting no change", "least_change_taken_as_resolved": "17%"}}}, "atoms_in_the_cell": {"O": 72, "Ta": 14, "Ti": 6, "W": 5, "Zr": 5}, "density_g_per_cm3": 6.42, "mean_coordination": 5.7, "mean_bond_length_angstrom": 1.984, "formation_energy_ev_per_atom": -2.983, "failures": ["It gave no elastic constants. They came out unstable, which this method's noise can cause."], "structure_from_the_learned_potential": {"cubic_cell_side_angstrom": 11.184, "positions_angstrom": {"O": [[8.633, 0.362, 2.932], [5.561, 7.435, 5.506], [4.387, 4.522, 0.196], [2.938, 5.561, 9.49], [10.12, 5.377, 5.682], [9.38, 5.253, 10.015], [10.26, 2.407, 8.925], [4.205, 0.77, 7.922], [5.159, 10.007, 4.522], [0.37, 5.74, 8.082], [0.852, 6.949, 10.484], [3.232, 10.959, 10.474], [10.969, 10.127, 3.789], [9.587, 3.257, 0.682], [4.994, 1.469, 0.392], [2.525, 10.171, 5.224], [9.311, 0.831, 10.861], [2.06, 7.224, 4.569], [0.86, 1.284, 4.017], [8.371, 6.198, 1.178], [1.873, 9.355, 8.682], [1.319, 4.976, 5.176], [2.665, 0.403, 2.191], [7.365, 9.391, 8.047], [8.146, 6.41, 4.292], [9.999, 2.386, 3.249], [1.492, 3.325, 9.099], [5.486, 8.012, 2.667], [2.055, 2.266, 0.349], [11.01, 2.796, 6.143], [3.055, 8.149, 11.163], [8.565, 1.141, 5.662], [1.857, 8.843, 2.699], [7.884, 8.167, 2.713], [3.182, 3.329, 6.869], [10.719, 7.619, 1.534], [6.09, 5.465, 2.346], [4.662, 7.71, 9.003], [7.802, 9.431, 10.686], [6.798, 0.638, 9.833], [7.099, 6.746, 9.256], [0.093, 0.889, 1.251], [8.477, 3.671, 7.436], [5.909, 7.234, 0.1], [1.679, 3.628, 3.242], [4.027, 2.833, 2.475], [8.047, 6.155, 7.136], [8.751, 3.577, 4.805], [6.107, 0.12, 6.423], [6.244, 2.023, 4.425], [8.45, 0.583, 8.096], [4.0, 2.512, 9.598], [4.091, 5.131, 4.019], [0.515, 8.632, 6.304], [6.456, 4.607, 5.276], [5.069, 5.608, 7.767], [6.604, 4.265, 9.659], [10.757, 7.492, 4.251], [10.283, 5.215, 2.686], [7.312, 3.21, 2.522], [10.076, 10.03, 9.207], [1.773, 0.921, 7.534], [2.639, 6.776, 6.952], [5.193, 9.882, 9.835], [7.791, 9.469, 5.222], [0.792, 0.614, 9.927], [2.099, 6.268, 1.91], [3.598, 1.303, 4.947], [4.241, 9.25, 7.027], [10.647, 0.231, 7.043], [0.428, 4.484, 11.11], [1.068, 9.752, 0.403]], "Ta": [[2.383, 5.512, 3.621], [4.374, 7.193, 7.05], [4.22, 10.862, 6.054], [9.701, 2.033, 7.171], [6.598, 8.553, 9.471], [10.554, 0.57, 2.933], [8.05, 5.02, 8.788], [0.563, 10.718, 8.397], [2.592, 1.781, 3.466], [6.353, 8.619, 4.285], [4.948, 0.702, 9.861], [1.383, 7.964, 1.145], [1.204, 9.064, 4.544], [7.999, 1.998, 3.767]], "Ti": [[1.833, 0.168, 0.521], [3.362, 9.114, 9.759], [9.669, 7.055, 2.955], [3.805, 2.873, 0.522], [9.85, 4.942, 0.781], [7.749, 10.797, 6.495]], "W": [[6.729, 6.946, 1.696], [8.545, 10.937, 9.773], [8.128, 5.195, 5.588], [1.191, 5.437, 9.638], [2.748, 2.326, 8.159]], "Zr": [[5.606, 3.727, 3.531], [10.904, 3.853, 4.419], [0.595, 6.61, 6.17], [11.151, 2.39, 10.744], [5.091, 5.638, 9.835]]}}, "structure_relaxed_by_dft": {"cubic_cell_side_angstrom": 11.142, "positions_angstrom": {"O": [[8.565, 0.383, 2.866], [5.593, 7.382, 5.584], [4.369, 4.505, 0.232], [2.887, 5.53, 9.476], [10.002, 5.431, 5.661], [9.331, 5.221, 10.027], [10.156, 2.499, 8.889], [4.224, 0.772, 7.885], [5.246, 9.887, 4.58], [0.267, 5.74, 8.051], [0.806, 6.922, 10.452], [3.242, 10.912, 10.409], [10.876, 10.043, 3.719], [9.568, 3.209, 0.722], [5.001, 1.488, 0.372], [2.563, 10.128, 5.163], [9.342, 0.796, 10.76], [2.073, 7.254, 4.568], [0.886, 1.164, 3.989], [8.355, 6.173, 1.248], [1.902, 9.267, 8.658], [1.244, 5.047, 5.174], [2.697, 0.404, 2.121], [7.399, 9.368, 8.071], [7.971, 6.583, 4.37], [9.996, 2.347, 3.293], [1.463, 3.301, 9.004], [5.499, 7.949, 2.75], [2.033, 2.231, 0.296], [10.979, 2.842, 6.119], [3.076, 8.06, 11.137], [8.536, 1.177, 5.622], [1.877, 8.843, 2.666], [7.894, 8.197, 2.655], [3.196, 3.3, 6.797], [10.676, 7.64, 1.543], [6.033, 5.42, 2.316], [4.65, 7.646, 8.975], [7.811, 9.349, 10.679], [6.801, 0.569, 9.811], [7.048, 6.665, 9.277], [0.104, 0.877, 1.212], [8.406, 3.697, 7.328], [5.866, 7.229, 0.129], [1.665, 3.6, 3.309], [3.993, 2.819, 2.454], [7.968, 6.161, 7.165], [8.682, 3.663, 4.705], [6.143, 0.128, 6.438], [6.223, 2.04, 4.437], [8.445, 0.62, 8.079], [3.982, 2.511, 9.535], [4.063, 5.124, 4.05], [0.515, 8.734, 6.336], [6.398, 4.615, 5.26], [4.992, 5.534, 7.746], [6.561, 4.189, 9.616], [10.72, 7.498, 4.273], [10.255, 5.23, 2.705], [7.245, 3.177, 2.458], [10.061, 9.928, 9.089], [1.817, 0.853, 7.407], [2.558, 6.758, 6.971], [5.19, 9.816, 9.812], [7.872, 9.435, 5.248], [0.785, 0.577, 9.781], [2.042, 6.242, 1.923], [3.635, 1.275, 4.907], [4.221, 9.202, 7.03], [10.594, 0.286, 6.986], [0.419, 4.435, 11.064], [1.061, 9.702, 0.343]], "Ta": [[2.355, 5.51, 3.639], [4.319, 7.141, 7.041], [4.269, 10.79, 6.008], [9.646, 2.075, 7.124], [6.591, 8.498, 9.47], [10.497, 0.54, 2.884], [8.009, 4.977, 8.783], [0.578, 10.606, 8.252], [2.579, 1.75, 3.458], [6.486, 8.479, 4.341], [4.951, 0.695, 9.8], [1.404, 7.946, 1.119], [1.205, 9.057, 4.508], [7.964, 2.017, 3.727]], "Ti": [[1.843, 0.161, 0.491], [3.363, 9.056, 9.728], [9.632, 7.097, 2.928], [3.782, 2.85, 0.503], [9.81, 4.893, 0.811], [7.788, 10.781, 6.484]], "W": [[6.691, 6.923, 1.713], [8.544, 10.834, 9.706], [8.05, 5.242, 5.596], [1.133, 5.409, 9.591], [2.734, 2.29, 8.081]], "Zr": [[5.55, 3.713, 3.519], [10.822, 3.9, 4.403], [0.543, 6.671, 6.188], [11.1, 2.349, 10.654], [5.043, 5.579, 9.799]]}}, "run_times": ["melt and quench on the learned potential PET-MAD-S 1.6 (with VASP's single points, to correct its pressure), 6 runs (99 to 102 atoms): 11,338 to 16,086 s each on 4 vCPUs (AMD EPYC).", "r²SCAN+rVV10 relaxation in VASP, 6 runs (99 to 102 atoms): 1,012 to 3,284 s each on 16 vCPUs (AMD EPYC, Intel Xeon).", "r²SCAN response to a field in VASP, 4 runs (99 to 102 atoms): 1,639 to 3,235 s each on 16 vCPUs (AMD EPYC, Intel Xeon).", "r²SCAN+rVV10 force constants in VASP, 4 runs (99 to 102 atoms): 708 to 1,218 s each on 16 vCPUs (AMD EPYC, Intel Xeon).", "r²SCAN+rVV10 elastic constants in VASP, 5 runs (99 to 102 atoms): 984 to 1,496 s each on 16 vCPUs (AMD EPYC, Intel Xeon).", "HSE06 levels in VASP, 4 runs (99 to 102 atoms): 236 to 383 s each on 16 vCPUs (AMD EPYC, Intel Xeon).", "r²SCAN optical spectrum in VASP, 4 runs (99 to 102 atoms): 712 to 1,034 s each on 16 vCPUs (AMD EPYC, Intel Xeon).", "r²SCAN response to a field in VASP (again, by damped steps, as the Born charges had missed their sum rule), 2 runs (99 to 102 atoms): 3,385 to 6,662 s each on 16 vCPUs (AMD EPYC).", "r²SCAN+rVV10 elastic constants in VASP, with no result: 1,484 s on 16 vCPUs (AMD EPYC)."]}